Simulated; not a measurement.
{"formula": "Ca6AgAl2", "space_group": "Immm", "property": "electric field gradients and quadrupole couplings", "method": {"name": "r²SCAN", "program": "dft", "known_error": "These runs use the DFT code's usual PAW data, as the ground state did."}, "notes": ["The gradients are for atoms at rest. Vzz is the tensor's principal value of largest size. A coupling is the size of eQVzz/h, for the isotope's tabulated quadrupole moment Q (Stone, IAEA, INDC(NDS)-0833, 2021). A site's number counts its element's sites in the structure's order.", "The gradients are those of the magnetic state, whose order, uneven filling of the orbitals or slight distortion can give a site a gradient or an asymmetry that the structure's symmetry forbids. Where it makes a site's atoms differ, the largest is given. An NQR line leaves out the hyperfine field of that order, which would split it.", "The remaining notes are on the crystal's structure and ground state.", "r²SCAN can give a metal moments that are too large, or that the real one lacks, and can choose the wrong order."], "caution": "Some of these results are doubtful; see the notes after them.", "values": {"sites": {"Ca1": {"Vzz_1e21_V_per_m2": 1.34, "asymmetry": 0.51, "isotope": "43Ca", "quadrupole_coupling_size_MHz": 1.32, "highest_NQR_line_MHz": 0.275}, "Ca2": {"Vzz_1e21_V_per_m2": 2.1, "asymmetry": 0.59, "isotope": "43Ca", "quadrupole_coupling_size_MHz": 2.07, "highest_NQR_line_MHz": 0.427}, "Ca3": {"Vzz_1e21_V_per_m2": -3.23, "asymmetry": 0.18, "isotope": "43Ca", "quadrupole_coupling_size_MHz": 3.19, "highest_NQR_line_MHz": 0.68}, "Ag1": {"Vzz_1e21_V_per_m2": -1.66, "asymmetry": 0.93}, "Ag2": {"Vzz_1e21_V_per_m2": -1.53, "asymmetry": 0.94}, "Al1": {"Vzz_1e21_V_per_m2": -1.0, "asymmetry": 0.8, "Vzz_axis": "along b", "isotope": "27Al", "quadrupole_coupling_size_MHz": 3.55, "highest_NQR_line_MHz": 0.97}, "Al2": {"Vzz_1e21_V_per_m2": -2.23, "asymmetry": 0.55, "Vzz_axis": "along c (towards a neighbouring Al)", "isotope": "27Al", "quadrupole_coupling_size_MHz": 7.91, "highest_NQR_line_MHz": 2.25}}}, "structure": {"cell": {"a": 10.121, "b": 10.239, "c": 11.231}, "sites": [["Ca", "8l", 0, 0.2985, 0.3294], ["Ca", "8m", 0.1978, 0, 0.2448], ["Ca", "8n", 0.1792, 0.2683, 0], ["Ag", "2a", 0, 0, 0], ["Ag", "2c", 0.5, 0.5, 0], ["Al", "4e", 0.3604, 0, 0], ["Al", "4j", 0.5, 0, 0.3841]], "relaxed_in": "r²SCAN", "starting_structure": "a calculated one from the Alexandria database"}, "ground_state": {"method": "r²SCAN", "program": "dft", "energy_above_hull_meV_per_atom": 84, "magnetic_order": "ferromagnetic", "kind_of_order_is_decided_in_this_method": false}, "notes_on_the_results": {"notes": ["At Ca1, Ca2, Ca3, Ag1 and Ag2, a coarser mesh of k-points may change the gradient by up to a quarter, or by 0.04 × 10²¹ V/m² where it is small.", "Where the asymmetry is near 1, Vzz's sign and axis say little."]}, "run_times": {"this_property": ["r²SCAN single point with electric field gradients (18 atoms, 7×7×7 k-mesh, spin-polarised): 5.8 min on 16 vCPUs (Intel Xeon).", "r²SCAN single point with electric field gradients on a coarser k-mesh as a check (18 atoms, 192 k-points, spin-polarised): 2.5 min on 16 vCPUs (Intel Xeon).", "Together these used 2.2 vCPU-hours."]}}